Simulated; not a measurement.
{"material": "amorphous SiO₂/largely crystalline HfO₂ with an oxide layer of 50% Be and 50% Mg, at 10.9×10¹⁴ cations/cm²", "family": "thinner and thicker dipole layers between amorphous silica and largely crystalline hafnia", "design": {"dopant": "Be", "codopant": "Mg", "share": 50, "cations": 12}, "added_cations_1e14_per_cm2": {"Be": 5.44, "Mg": 5.44}, "method": "Learned potentials made this structure. NEP89 quenched the two films, and PET-MAD relaxed them, and then, with every mass set to 25 u, melted the middle of the stack at 5000 K, held it at 3200 K for 4.5 ps, cooled it to 1400 K in 9 ps and then to 100 K, and relaxed it. r²SCAN at 500 eV (PAW, Γ point, dipole correction) then relaxed it for up to 12 steps, towards 0.12 eV/Å. Atoms tagged 0 stayed where the potentials put them, and those tagged 2 moved as one body. The undoped stacks' and crystalline oxides' values were calculated beforehand in the DFT code, with the same PAW files. A threshold shift is the vacuum step of a blank, which is the same stack with a layer of HfO₂, less this stack's. The blank's layer has as many cations as this one. What HSE06 adds to the blank is taken from a blank with eight. No cell was tested for whether bonds still join the silica to the hafnia.", "check_against_measurements": "At this dose the method failed its check. With La, Al and Y, mean shifts from the blank were 0.37 V off, where predicting no shift gives 0.29, though the three came out in the measured order. From the stack with no layer, which wasn't the check's zero, they were 0.20 V off. The measured values were interpolated or scaled from other doses, and the other elements and quantities are unchecked at this one. No measured shift was compared for Be. Measured with Mg alone, in other stacks: −0.2 V (Ritzenthaler et al., ICICDT 2015) and −0.5 V (Sato et al., VLSI Symposium 2008), both at unknown doses.", "limits": "There is no silicon channel, gate metal or fixed charge, and the layer was put at the interface by hand. The potentials have no explicit long-range electrostatics. PET-MAD's energies favour large dipoles more than r²SCAN's do, so it probably exaggerates differences between layers. The slab's free faces can set its gap. The melt's height is fixed by an assumed volume for each oxide, which the added thickness mostly repeats.", "note": "This is one small glass. Its step scatters from glass to glass by 0.6 to 1.2 V, depending on the layer, so only the mean of many is a prediction. A state's shares are as the DFT code divides it among the atoms, and another division would give other shares.", "zero_of_the_shifts": "The blank only adds HfO₂ to HfO₂, which should shift nothing, yet its vacuum step lies 0.41 ± 0.05 V from that of the stack with no layer, for an unknown cause. So the zero of these shifts is unsure by about that much, and those from the blank were mostly more negative than the measured ones. This layer's mean shift is negative from the blank and positive from the stack with no layer, so the calculation doesn't show which way it moves a threshold.", "threshold_shift_of_all_cells_V": {"mean": -0.399, "standard_error": 0.084, "cells": 128, "mean_from_the_stack_with_no_layer": 0.011}, "r2SCAN": {"vacuum_step_hafnia_less_silica_eV": -0.706, "slab_gap_eV": 4.313, "highest_filled_state_shares": {"Si": 0.0, "O": 0.95, "Hf": 0.05, "Mg": 0.0, "Be": 0.0}, "lowest_empty_state_shares": {"Si": 0.28, "O": 0.62, "Hf": 0.04, "Mg": 0.04, "Be": 0.02}, "threshold_shift_V": -1.207, "largest_force_left_eV_per_angstrom": 0.106, "dopants": {"Be": {"effective_coordination_number": 3.22, "oxygen_bond_angstrom": 1.603, "share_of_its_oxygens_on_Si": 0.44, "share_of_its_oxygens_on_Hf": 0.72}, "Mg": {"effective_coordination_number": 4.63, "oxygen_bond_angstrom": 2.061, "share_of_its_oxygens_on_Si": 0.3, "share_of_its_oxygens_on_Hf": 0.74}}, "Si_O_Si_bridges": 41, "oxygens_on_one_Si": 14, "O_O_bonds": 0}, "structure_from_the_learned_potentials": {"cell_angstrom": [10.5, 10.5, 29.0], "elements": "Si O Si O O O O O O Si O O O O Si Si O Si O Si O O O O Si O Si Si O O Si O O Si Si Si O O O Si O Si O O O Si Si Si Si O O O O O O O O O O O Si Si O O Si O O Si O O O O O O O Hf Hf O O Hf O O O Hf O O Hf O Hf O O Hf O Hf O O Hf Hf O O Hf O O Hf O O O O Hf Hf Hf O O O O O Hf O Hf O O O O O O O O Hf Hf O O O Hf Hf Hf O O O O O O Hf Hf O Mg O Be O Mg Mg O O Mg Be Mg O O Be O O O Be O O Be O Be Mg", "tags": "000101000011010100011110011110011111011001010010000110010001110111100011112121111121212121212111112212112121222211122122222112111221221212221222111111111111111111111111", "positions_angstrom": [[9.522, 5.212, 6.686], [1.116, 10.161, 7.897], [8.882, 2.516, 6.68], [4.173, 10.241, 11.951], [2.77, 6.05, 5.854], [8.785, 4.378, 13.226], [8.828, 3.955, 5.903], [6.67, 3.954, 9.253], [2.35, 8.626, 5.972], [1.227, 9.735, 6.307], [8.565, 6.084, 11.269], [7.549, 7.958, 12.776], [7.623, 1.512, 6.413], [4.428, 8.449, 10.181], [9.323, 7.994, 6.626], [3.485, 4.392, 9.402], [2.025, 3.406, 5.592], [4.542, 7.228, 9.137], [2.175, 1.933, 7.642], [4.526, 5.045, 14.237], [0.666, 1.113, 14.703], [0.866, 1.949, 9.864], [1.111, 2.313, 12.446], [5.944, 7.46, 8.318], [6.15, 8.318, 6.938], [4.441, 3.676, 13.32], [8.526, 7.667, 11.557], [9.073, 9.186, 9.094], [2.869, 0.238, 9.697], [8.635, 5.38, 8.054], [1.447, 2.0, 6.185], [6.767, 6.023, 17.657], [6.064, 2.351, 11.329], [4.597, 10.364, 13.526], [9.208, 4.688, 11.708], [1.1, 3.153, 10.972], [1.71, 0.561, 5.464], [4.311, 3.051, 9.556], [3.982, 9.081, 14.333], [3.375, 7.465, 6.422], [9.518, 6.581, 5.844], [7.991, 3.713, 14.47], [7.717, 8.217, 6.518], [4.294, 5.764, 9.791], [3.365, 7.484, 8.048], [2.111, 4.739, 6.568], [0.517, 9.194, 11.375], [8.258, 4.146, 9.029], [6.875, 0.624, 7.579], [3.033, 4.495, 7.863], [9.944, 7.774, 8.132], [8.974, 1.186, 12.989], [0.286, 4.466, 11.55], [5.924, 9.937, 7.031], [8.842, 2.826, 8.278], [0.721, 10.258, 12.598], [4.935, 7.755, 5.967], [0.576, 4.932, 7.066], [10.242, 9.147, 5.938], [10.26, 9.82, 10.054], [0.056, 1.139, 13.216], [5.836, 2.651, 9.753], [5.98, 1.523, 8.571], [8.122, 8.411, 10.16], [3.389, 9.565, 10.71], [8.736, 3.728, 10.524], [10.081, 8.012, 11.91], [1.67, 0.915, 8.795], [10.326, 1.927, 6.308], [8.086, 10.448, 8.424], [2.338, 4.067, 10.499], [2.031, 8.726, 11.093], [8.8, 2.772, 15.468], [2.597, 9.947, 16.403], [1.425, 4.67, 23.531], [2.766, 4.833, 16.64], [8.43, 6.115, 22.001], [8.374, 3.536, 19.727], [1.384, 6.473, 19.861], [8.676, 10.237, 17.962], [7.332, 4.967, 15.29], [0.014, 9.04, 17.668], [6.673, 2.279, 21.525], [10.079, 2.349, 19.393], [1.418, 2.226, 23.468], [3.615, 1.07, 14.072], [3.173, 3.522, 23.107], [5.048, 3.59, 19.487], [6.675, 3.529, 23.112], [1.404, 1.37, 19.823], [4.928, 9.92, 23.528], [3.354, 2.609, 19.447], [10.172, 7.522, 21.51], [3.066, 7.281, 19.341], [8.163, 8.652, 18.978], [3.431, 7.061, 17.263], [10.491, 7.47, 16.297], [6.62, 7.331, 19.213], [6.678, 10.249, 21.714], [8.43, 9.927, 23.526], [6.624, 2.488, 19.422], [3.178, 4.993, 21.716], [5.575, 6.072, 13.662], [8.525, 4.9, 18.214], [10.174, 10.248, 21.704], [6.795, 0.839, 18.2], [3.172, 2.272, 21.52], [8.278, 6.183, 19.862], [4.928, 0.863, 22.006], [10.178, 8.776, 23.094], [1.425, 0.86, 21.993], [10.166, 2.276, 21.514], [10.121, 3.636, 17.839], [5.337, 8.941, 18.39], [5.264, 0.22, 16.183], [8.426, 2.234, 23.477], [4.928, 6.111, 22.004], [4.971, 0.98, 19.855], [3.179, 8.774, 23.098], [6.688, 7.527, 21.519], [3.181, 7.52, 21.515], [3.18, 10.245, 21.707], [4.922, 4.672, 23.536], [3.014, 5.61, 14.337], [2.45, 9.132, 19.228], [1.427, 7.479, 23.463], [4.884, 6.507, 19.889], [4.363, 8.803, 16.456], [1.624, 10.47, 18.129], [8.437, 7.483, 23.476], [6.677, 5.0, 21.722], [10.329, 1.078, 17.709], [8.426, 0.867, 21.999], [1.427, 6.106, 21.997], [7.142, 7.05, 14.485], [4.92, 2.229, 23.481], [8.695, 0.929, 19.776], [4.933, 7.48, 23.474], [8.427, 4.677, 23.532], [10.176, 4.993, 21.712], [6.933, 3.48, 17.46], [6.683, 8.777, 23.104], [10.173, 3.523, 23.103], [1.428, 9.92, 23.518], [3.576, 1.304, 16.055], [3.104, 1.41, 17.907], [1.884, 6.568, 14.727], [1.162, 5.801, 15.94], [7.143, 1.771, 16.409], [9.995, 7.406, 19.485], [4.793, 4.69, 15.889], [6.86, 2.657, 13.817], [1.948, 9.785, 14.483], [5.701, 2.939, 12.695], [0.14, 2.474, 16.184], [2.593, 4.175, 18.457], [6.2, 8.386, 15.593], [6.552, 9.994, 15.462], [2.318, 3.082, 15.726], [6.246, 0.106, 13.741], [7.935, 10.445, 16.097], [7.45, 1.173, 13.352], [9.798, 6.376, 17.805], [8.941, 7.338, 15.218], [6.294, 4.775, 16.656], [1.311, 7.968, 14.753], [5.565, 10.482, 18.754], [2.65, 2.734, 13.783]]}, "structure_after_r2SCAN": {"cell_angstrom": [10.5, 10.5, 29.0], "elements": "Si O Si O O O O O O Si O O O O Si Si O Si O Si O O O O Si O Si Si O O Si O O Si Si Si O O O Si O Si O O O Si Si Si Si O O O O O O O O O O O Si Si O O Si O O Si O O O O O O O Hf Hf O O Hf O O O Hf O O Hf O Hf O O Hf O Hf O O Hf Hf O O Hf O O Hf O O O O Hf Hf Hf O O O O O Hf O Hf O O O O O O O O Hf Hf O O O Hf Hf Hf O O O O O O Hf Hf O Mg O Be O Mg Mg O O Mg Be Mg O O Be O O O Be O O Be O Be Mg", "tags": "000101000011010100011110011110011111011001010010000110010001110111100011112121111121212121212111112212112121222211122122222112111221221212221222111111111111111111111111", "positions_angstrom": [[9.522, 5.212, 6.686], [1.116, 10.161, 7.897], [8.882, 2.516, 6.68], [4.246, 10.372, 11.779], [2.77, 6.05, 5.854], [9.041, 4.46, 13.158], [8.828, 3.955, 5.903], [6.67, 3.954, 9.253], [2.35, 8.626, 5.972], [1.227, 9.735, 6.307], [8.528, 6.174, 11.249], [7.514, 8.149, 12.675], [7.623, 1.512, 6.413], [4.414, 8.436, 10.18], [9.323, 7.994, 6.626], [3.531, 4.388, 9.389], [2.025, 3.406, 5.592], [4.542, 7.228, 9.137], [2.175, 1.933, 7.642], [4.609, 5.255, 14.004], [0.664, 1.265, 14.564], [0.869, 1.995, 9.815], [1.028, 2.517, 12.356], [5.944, 7.46, 8.318], [6.15, 8.318, 6.938], [4.477, 3.859, 13.134], [8.513, 7.764, 11.51], [9.088, 9.209, 9.062], [2.881, 0.244, 9.641], [8.635, 5.38, 8.054], [1.447, 2.0, 6.185], [6.803, 6.259, 17.379], [6.106, 2.354, 11.324], [4.643, 10.551, 13.342], [9.259, 4.804, 11.61], [1.093, 3.253, 10.856], [1.71, 0.561, 5.464], [4.34, 3.038, 9.518], [4.036, 9.273, 14.144], [3.375, 7.465, 6.422], [9.518, 6.581, 5.844], [8.102, 3.892, 14.35], [7.717, 8.217, 6.518], [4.336, 5.756, 9.773], [3.365, 7.484, 8.048], [2.111, 4.739, 6.568], [0.519, 9.276, 11.339], [8.258, 4.146, 9.029], [6.875, 0.624, 7.579], [3.033, 4.495, 7.863], [9.944, 7.774, 8.132], [8.962, 1.349, 12.805], [0.305, 4.654, 11.2], [5.924, 9.937, 7.031], [8.842, 2.826, 8.278], [0.716, 10.44, 12.457], [4.935, 7.755, 5.967], [0.576, 4.932, 7.066], [10.242, 9.147, 5.938], [10.273, 9.867, 9.998], [0.025, 1.301, 13.095], [5.858, 2.643, 9.747], [5.98, 1.523, 8.571], [8.116, 8.454, 10.096], [3.4, 9.59, 10.666], [8.686, 3.767, 10.544], [10.068, 8.11, 11.878], [1.67, 0.915, 8.795], [10.326, 1.927, 6.308], [8.086, 10.448, 8.424], [2.445, 4.051, 10.536], [2.04, 8.79, 11.11], [8.862, 2.923, 15.346], [2.646, 10.191, 16.167], [1.468, 4.894, 23.248], [2.834, 5.088, 16.379], [8.473, 6.339, 21.718], [8.419, 3.768, 19.438], [1.417, 6.686, 19.575], [8.722, 10.467, 17.692], [7.478, 5.178, 15.141], [0.072, 9.275, 17.38], [6.716, 2.503, 21.242], [10.121, 2.58, 19.132], [1.461, 2.45, 23.186], [3.61, 1.249, 13.829], [3.216, 3.746, 22.824], [5.098, 3.811, 19.226], [6.718, 3.753, 22.829], [1.449, 1.578, 19.562], [4.971, 10.144, 23.245], [3.403, 2.854, 19.182], [10.214, 7.746, 21.227], [3.109, 7.48, 19.081], [8.219, 8.878, 18.7], [3.47, 7.263, 16.99], [10.561, 7.706, 16.018], [6.675, 7.556, 18.95], [6.721, 10.473, 21.432], [8.474, 10.151, 23.243], [6.679, 2.711, 19.149], [3.221, 5.217, 21.433], [5.743, 6.174, 13.412], [8.583, 5.122, 17.918], [10.217, 10.472, 21.421], [6.846, 1.047, 17.946], [3.216, 2.496, 21.237], [8.33, 6.402, 19.57], [4.971, 1.087, 21.723], [10.221, 9.0, 22.811], [1.468, 1.084, 21.71], [10.209, 2.5, 21.231], [10.214, 3.892, 17.606], [5.371, 9.18, 18.155], [5.308, 0.478, 15.942], [8.469, 2.458, 23.194], [4.971, 6.335, 21.721], [4.998, 1.21, 19.568], [3.222, 8.998, 22.815], [6.731, 7.751, 21.236], [3.224, 7.744, 21.232], [3.223, 10.469, 21.424], [4.965, 4.896, 23.253], [3.136, 5.905, 14.089], [2.501, 9.328, 18.919], [1.47, 7.703, 23.18], [4.938, 6.727, 19.61], [4.377, 9.034, 16.253], [1.659, 10.702, 17.88], [8.48, 7.707, 23.193], [6.72, 5.223, 21.439], [10.368, 1.311, 17.47], [8.468, 1.091, 21.716], [1.47, 6.33, 21.714], [7.175, 7.24, 14.39], [4.964, 2.453, 23.198], [8.724, 1.166, 19.511], [4.976, 7.704, 23.191], [8.47, 4.901, 23.25], [10.219, 5.217, 21.429], [6.944, 3.683, 17.205], [6.726, 9.001, 22.821], [10.216, 3.747, 22.82], [1.472, 10.144, 23.235], [3.618, 1.55, 15.808], [3.111, 1.68, 17.634], [1.966, 6.818, 14.476], [1.228, 6.037, 15.659], [7.104, 1.95, 16.142], [10.037, 7.621, 19.2], [4.871, 4.904, 15.646], [6.918, 2.887, 13.705], [1.999, 10.036, 14.271], [5.739, 3.1, 12.617], [0.232, 2.707, 15.979], [2.668, 4.437, 18.19], [6.222, 8.61, 15.419], [6.583, 10.204, 15.237], [2.369, 3.331, 15.45], [6.275, 0.327, 13.546], [7.969, 10.644, 15.843], [7.44, 1.384, 13.107], [9.829, 6.611, 17.5], [9.014, 7.573, 14.936], [6.342, 4.98, 16.437], [1.382, 8.214, 14.483], [5.613, 10.712, 18.495], [2.695, 2.946, 13.533]]}, "run_times": ["melt and quench of 2 cells with the learned potential PET-MAD, 64 runs (168 atoms): 2,767 to 6,503 s each on 4 vCPUs (AMD EPYC, Intel Xeon).", "r²SCAN relaxation, 128 runs (168 atoms): 121 to 727 s each on 16 vCPUs (AMD EPYC, Intel Xeon).", "HSE06 single point, 4 runs (168 atoms): 395 to 955 s each on 16 vCPUs (AMD EPYC, Intel Xeon)."]}